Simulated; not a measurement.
{"formula": "SrCoOSe", "space_group": "P6_3mc", "property": "magnetic ordering temperature, exchange couplings and magnons", "method": {"name": "r²SCAN fit to collinear orders' energies, with a classical Monte Carlo", "program": "The DFT code and UppASD 6.0.2", "known_error": "On insulators in our tests, it came within a quarter of the measured ordering temperature for 8 of 17, and was mostly too high."}, "notes": ["These values belong to the calculated collinear order, which may well not be the real one, and another order would have others.", "The couplings are from the energies of collinear orders, with the relaxed crystal held. 13 runs were made, in cells of up to 32 atoms. The k-meshes have 18 to 72 points. The order's distortion, which is averaged out of the structure, is left out of these runs too. It lowers the calculated order, so the model can understate that order's stability and its ordering temperature.", "The model leaves out anisotropy, which can hold a collinear order against a small gain.", "The Curie–Weiss temperature is much rougher than an ordering temperature, and can have the wrong sign where couplings compete.", "A coupling's neighbours are the number of such pairs that an atom of its first site has, on average.", "With the same couplings, quantum spins S would have mean-field and Curie–Weiss temperatures (S + 1)/S times as large as these classical ones.", "The remaining notes are on the crystal's structure and ground state.", "r²SCAN can choose the wrong magnetic order, or give one to a crystal that really has none.", "r²SCAN puts the magnetic metals Cr, Fe and Co too low in energy beside many of their compounds, so this crystal's energy above the hull may be too high."], "caution": "Some of these results are doubtful; see the notes after them.", "values": {"neel_temperature_K": null, "mean_field_temperature_K": null, "curie_weiss_temperature_K": -172, "model_keeps_the_order": false, "magnon_bandwidth_meV": null, "mean_spins_with_what_they_induce_μB": {"Co": 3.0}, "chief_couplings": [{"pair": "Co–Co", "distance_Å": 4.02, "neighbours": 6, "spins": "67% opposed", "J_meV": -6.1}, {"pair": "Co–Co", "distance_Å": 5.72, "neighbours": 2, "spins": "opposed", "J_meV": -0.73}, {"pair": "Co–Co", "distance_Å": 6.96, "neighbours": 6, "spins": "33% opposed", "J_meV": 0.22}, {"pair": "Co–Co", "distance_Å": 6.99, "neighbours": 12, "spins": "33% opposed", "J_meV": -0.25}, {"pair": "Co–Co", "distance_Å": 8.04, "neighbours": 6, "spins": "67% opposed", "J_meV": -0.78}]}, "structure": {"cell": {"a": 4.02, "c": 11.441}, "sites": [["Sr", "2b", "1/3", "2/3", 0], ["Co", "2a", 0, 0, 0.2243], ["O", "2a", 0, 0, 0.0633], ["Se", "2b", "1/3", "2/3", 0.2966]], "relaxed_in": "r²SCAN", "starting_structure": "a calculated one from the Alexandria database"}, "ground_state": {"method": "r²SCAN", "program": "dft", "energy_above_hull_meV_per_atom": 23, "magnetic_order": "antiferromagnetic"}, "notes_on_the_results": {"notes": ["They are fitted to E = −Σ J e·e over pairs of unit vectors, so a positive J favours parallel spins. There are 5 couplings, out to 8.0 Å, which take in those of longer bonds. The fit misses the energies by 0.23 meV per spin, where those energies span 29 meV per spin.", "All of one atom's couplings add up to: Co +14.7 meV. In such a sum each counts as positive where it favours this order. In the model, parallel spins lie 30 meV per spin above this order, with the structure held.", "Cooled in UppASD, the model ends in a spiral or canted state, 3.7 meV per spin below this order. That gain is 33.3% of the cooled state's energy. In that state the Co–Co pairs at 4.02 Å that are parallel in this order have a mean cosine of −0.50, and the Co–Co pairs at 4.02 Å that are opposed in this order have a mean cosine of −0.50.", "In a classical Monte Carlo (UppASD) the cooled state orders at 34 K, against 85 K in mean field. Since that state isn't the collinear order that was calculated, neither of its temperatures is given as a value. In one direction its order has next to no stiffness, since its layers or chains are hardly coupled or since couplings cancel, and a lone layer or chain of such spins never quite orders. So the Monte Carlo's figure is only an estimate: the temperature at which the order spreads across the finite sample that was simulated, or across one of its layers. Whether and where the real crystal orders would depend on its anisotropy and on quantum fluctuations, which are left out.", "The remaining notes are on the crystal's structure and ground state.", "A non-collinear magnetic order, of which none was calculated, is likely to be lower.", "In its magnetic order, a distortion shifts atoms by up to 0.01 Å, which is averaged out in the structure that is given.", "Without a U, the gap in r²SCAN of a compound with moments on an open d shell can be several times too narrow."]}, "run_times": {"this_property": ["r²SCAN single point, 6 runs (32 atoms, spin-polarised): from 23 s to 33 s (both of those: 18 k-points) on 16 vCPUs, summing to 2.9 min.", "r²SCAN single point, 7 runs (spin-polarised): from 14 s (8 atoms, 72 k-points) to 34 s (16 atoms, 36 k-points) on 4 vCPUs (AMD EPYC), summing to 3.1 min.", "UppASD, classical Heisenberg Monte Carlo temperature scan with the model's ground state (8 spins and 128 couplings per cell, supercells of some thousands of spins): 86 s on 16 vCPUs (AMD EPYC).", "Together these used 81 vCPU-minutes."]}}